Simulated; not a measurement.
{"formula": "C11H17CdCl2N3", "space_group": "P-1", "property": "electric field gradients and quadrupole couplings", "method": {"name": "r²SCAN+rVV10", "program": "dft", "known_error": "In our tests on 74 crystals, 83 quadrupole couplings of various elements lay typically 10% from the measured ones, and within 25% four times in five, though small ones can be far off."}, "notes": ["The gradients are for atoms at rest. Vzz is the tensor's principal value of largest size. A coupling is the size of eQVzz/h, for the isotope's tabulated quadrupole moment Q (Stone, IAEA, INDC(NDS)-0833, 2021). A site's number counts its element's sites in the structure's order.", "Our tests had no ²H, and no ¹⁴N in a molecule. Where water or a CH₃, NH₃ or NH₄ group turns, a measured coupling is an average, and can be far smaller.", "The remaining notes are on the crystal's structure and ground state.", "In a crystal of molecules, the gap in r²SCAN+rVV10 was typically 35 to 45% narrower than by G₀W₀ in our tests."], "caution": "Some of these results are doubtful; see the notes after them.", "values": {"sites": {"N1": {"Vzz_1e21_V_per_m2": -7.45, "asymmetry": 0.18, "isotope": "14N", "quadrupole_coupling_size_MHz": 3.68, "highest_NQR_line_MHz": 2.92}, "N2": {"Vzz_1e21_V_per_m2": -7.23, "asymmetry": 0.28, "isotope": "14N", "quadrupole_coupling_size_MHz": 3.57, "highest_NQR_line_MHz": 2.93}, "N3": {"Vzz_1e21_V_per_m2": -8.31, "asymmetry": 0.01, "isotope": "14N", "quadrupole_coupling_size_MHz": 4.11, "highest_NQR_line_MHz": 3.09}, "H1": {"Vzz_1e21_V_per_m2": 2.63, "asymmetry": 0.04, "isotope": "2H", "quadrupole_coupling_size_MHz": 0.182, "highest_NQR_line_MHz": 0.138}, "H2": {"Vzz_1e21_V_per_m2": 2.69, "asymmetry": 0.06, "isotope": "2H", "quadrupole_coupling_size_MHz": 0.186, "highest_NQR_line_MHz": 0.142}, "H3": {"Vzz_1e21_V_per_m2": 2.72, "asymmetry": 0.07, "isotope": "2H", "quadrupole_coupling_size_MHz": 0.188, "highest_NQR_line_MHz": 0.144}, "H4": {"Vzz_1e21_V_per_m2": 2.88, "asymmetry": 0.04, "isotope": "2H", "quadrupole_coupling_size_MHz": 0.199, "highest_NQR_line_MHz": 0.151}, "H5": {"Vzz_1e21_V_per_m2": 2.67, "asymmetry": 0.04, "isotope": "2H", "quadrupole_coupling_size_MHz": 0.184, "highest_NQR_line_MHz": 0.14}, "H6": {"Vzz_1e21_V_per_m2": 2.77, "asymmetry": 0.08, "isotope": "2H", "quadrupole_coupling_size_MHz": 0.192, "highest_NQR_line_MHz": 0.147}, "H7": {"Vzz_1e21_V_per_m2": 2.52, "asymmetry": 0.07, "isotope": "2H", "quadrupole_coupling_size_MHz": 0.174, "highest_NQR_line_MHz": 0.134}, "H8": {"Vzz_1e21_V_per_m2": 2.54, "asymmetry": 0.05, "isotope": "2H", "quadrupole_coupling_size_MHz": 0.176, "highest_NQR_line_MHz": 0.134}, "H9": {"Vzz_1e21_V_per_m2": 2.64, "asymmetry": 0.08, "isotope": "2H", "quadrupole_coupling_size_MHz": 0.182, "highest_NQR_line_MHz": 0.14}, "H10": {"Vzz_1e21_V_per_m2": 2.71, "asymmetry": 0.07, "isotope": "2H", "quadrupole_coupling_size_MHz": 0.188, "highest_NQR_line_MHz": 0.144}, "H11": {"Vzz_1e21_V_per_m2": 2.73, "asymmetry": 0.03, "isotope": "2H", "quadrupole_coupling_size_MHz": 0.189, "highest_NQR_line_MHz": 0.143}, "H12": {"Vzz_1e21_V_per_m2": 2.82, "asymmetry": 0.06, "isotope": "2H", "quadrupole_coupling_size_MHz": 0.195, "highest_NQR_line_MHz": 0.149}, "H13": {"Vzz_1e21_V_per_m2": 2.63, "asymmetry": 0.06, "isotope": "2H", "quadrupole_coupling_size_MHz": 0.182, "highest_NQR_line_MHz": 0.139}, "H14": {"Vzz_1e21_V_per_m2": 2.73, "asymmetry": 0.08, "isotope": "2H", "quadrupole_coupling_size_MHz": 0.189, "highest_NQR_line_MHz": 0.146}, "H15": {"Vzz_1e21_V_per_m2": 2.69, "asymmetry": 0.08, "isotope": "2H", "quadrupole_coupling_size_MHz": 0.186, "highest_NQR_line_MHz": 0.143}, "H16": {"Vzz_1e21_V_per_m2": 2.67, "asymmetry": 0.06, "isotope": "2H", "quadrupole_coupling_size_MHz": 0.185, "highest_NQR_line_MHz": 0.141}, "H17": {"Vzz_1e21_V_per_m2": 2.69, "asymmetry": 0.07, "isotope": "2H", "quadrupole_coupling_size_MHz": 0.186, "highest_NQR_line_MHz": 0.143}, "Cd": {"Vzz_1e21_V_per_m2": 6.37, "asymmetry": 0.58}, "C1": {"Vzz_1e21_V_per_m2": 3.35, "asymmetry": 0.71}, "C2": {"Vzz_1e21_V_per_m2": 3.94, "asymmetry": 0.2}, "C3": {"Vzz_1e21_V_per_m2": 2.65, "asymmetry": 0.26}, "C4": {"Vzz_1e21_V_per_m2": 3.28, "asymmetry": 0.07}, "C5": {"Vzz_1e21_V_per_m2": 2.4, "asymmetry": 0.85}, "C6": {"Vzz_1e21_V_per_m2": -0.87, "asymmetry": 0.97}, "C7": {"Vzz_1e21_V_per_m2": 2.73, "asymmetry": 0.19}, "C8": {"Vzz_1e21_V_per_m2": 4.19, "asymmetry": 0.1}, "C9": {"Vzz_1e21_V_per_m2": 3.46, "asymmetry": 0.12}, "C10": {"Vzz_1e21_V_per_m2": 2.58, "asymmetry": 0.23}, "C11": {"Vzz_1e21_V_per_m2": 2.79, "asymmetry": 0.18}, "Cl1": {"Vzz_1e21_V_per_m2": 9.55, "asymmetry": 0.04, "Vzz_axis": "towards a neighbouring Cd", "isotope": "35Cl", "quadrupole_coupling_size_MHz": 18.9, "highest_NQR_line_MHz": 9.43}, "Cl2": {"Vzz_1e21_V_per_m2": 9.58, "asymmetry": 0.02, "Vzz_axis": "towards a neighbouring Cd", "isotope": "35Cl", "quadrupole_coupling_size_MHz": 18.9, "highest_NQR_line_MHz": 9.47}}}, "structure": {"cell": {"a": 7.521, "b": 8.781, "c": 11.745, "alpha": 98.36, "beta": 104.83, "gamma": 110.72}, "sites": [["N", "2i", 0.0483, 0.4179, 0.3204], ["N", "2i", 0.0463, 0.7116, 0.2731], ["N", "2i", 0.3353, 0.7726, 0.1109], ["H", "2i", -0.0204, 0.8173, 0.0635], ["H", "2i", 0.0754, 0.108, 0.7353], ["H", "2i", 0.0547, 0.6428, 0.9693], ["H", "2i", 0.0653, 0.9263, 0.5736], ["H", "2i", 0.0925, 0.0327, 0.138], ["H", "2i", 0.1821, 0.2518, 0.34], ["H", "2i", 0.212, 0.3394, 0.6788], ["H", "2i", 0.1877, 0.9691, 0.3389], ["H", "2i", 0.2592, 0.7515, 0.921], ["H", "2i", 0.2407, 0.5622, 0.9649], ["H", "2i", 0.3446, 0.8482, 0.5515], ["H", "2i", 0.3642, 0.5913, 0.6129], ["H", "2i", 0.3465, 1.0028, 0.075], ["H", "2i", 0.3618, 0.1147, 0.7793], ["H", "2i", 0.4029, 0.1028, 0.9336], ["H", "2i", 0.4201, 1.0055, 0.2301], ["H", "2i", 0.4274, 0.2973, 0.8978], ["Cd", "2i", 0.2859, 0.6069, 0.2539], ["C", "2i", 0.0582, 0.281, 0.3517], ["C", "2i", 0.0952, 0.3789, 0.6935], ["C", "2i", 0.0608, 0.8768, 0.2599], ["C", "2i", 0.0799, 0.8177, 0.601], ["C", "2i", 0.1, 0.5374, 0.6659], ["C", "2i", 0.1002, 0.9116, 0.1435], ["C", "2i", 0.2145, 0.6763, 0.9841], ["C", "2i", 0.2351, 0.7739, 0.5884], ["C", "2i", 0.2462, 0.631, 0.6216], ["C", "2i", 0.308, 0.9307, 0.1409], ["C", "2i", 0.4509, 0.1828, 0.874], ["Cl", "2i", 0.3534, 0.379, 0.1451], ["Cl", "2i", 0.4126, 0.2099, 0.5651]], "relaxed_in": "r²SCAN+rVV10", "starting_structure": "a measured one from the Crystallography Open Database"}, "ground_state": {"method": "r²SCAN+rVV10", "program": "dft", "energy_above_hull_meV_per_atom": 161, "magnetic_order": "none"}, "notes_on_the_results": {"notes": ["By Löwdin's projections, Cl1's p orbital along the axis of Vzz holds 1.82 electrons, and the two across it 1.95 each on average; Cl2's p orbital along the axis of Vzz holds 1.83 electrons, and the two across it 1.95 each on average. These counts move charge from anions to cations, so they compare only between sites with like neighbours, and to about 0.03 electron. In our tests an imbalance of under 0.2 electron followed the gradient poorly.", "Where the asymmetry is near 1, Vzz's sign and axis say little.", "The remaining notes are on the crystal's structure and ground state.", "Its volume ends 6% smaller than in the measured structure from which it began. The calculation leaves out thermal and zero-point expansion."]}, "run_times": {"this_property": ["r²SCAN+rVV10 single point with electric field gradients (68 atoms, 60 k-points): 38 s on 16 vCPUs (Intel Xeon).", "r²SCAN+rVV10 single point (68 atoms, 60 k-points): 28 s on 16 vCPUs (AMD EPYC).", "Together these used 18 vCPU-minutes."]}}